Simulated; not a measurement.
{"material": "amorphous In₅₄Zn₄₆ oxide", "family": "amorphous oxide semiconductors", "design": {"base": "In", "second": "Zn", "second_percent": 46, "third": null, "third_percent": 0, "fourth": null, "fourth_percent": 0}, "nominal_atomic_percent": {"In": 23.79, "O": 55.95, "Zn": 20.26}, "method": "One cell of this glass, which learned potentials quenched from the melt and DFT then relaxed. One cell's values scatter about the glass's. Springs kept the hot anions from pairing. So fast a quench leaves more disorder than a real glass has, and the composition may really crystallise or unmix. VASP then calculated the cells in r²SCAN+rVV10 at one k-point, without spin. A cell counts as relaxed if no force is over 0.15 eV/Å. A learned potential proposes how the ions follow a strain or a field, and directions in which it slides are pinned. That can leave one cell's modulus a fifth too high. The moduli are Voigt's averages, an upper bound. Neighbours are counted within 1.32 times the cation's usual distance to its three nearest anions, and their means are over the cations. The mean bond length averages each kind of bond's median. The formation energy is from the elements' crystals and molecules, whose runs had their own cutoff and k-meshes, with no correction. The electrons' responses are plain r²SCAN's. ε∞ is from our DFT code, by perturbation theory on a 3×3×3 mesh, with the cells as VASP had relaxed them. The ions' part of κ is VASP's, with Born charges from a finite field at one k-point. The spectrum is VASP's, of independent electrons on a 3×3×3 mesh, with the empty bands raised by HSE06's shift. Tauc's line is fitted where α is 30,000 to 200,000 per cm, and no gap is given where it ends well below the cells' lowest transitions. The index is at 633 nm, from our DFT code's ε∞, with that spectrum's dispersion.", "check_against_measurements": {"summary": "Against measurements on dense films and bulk glasses of oxides and oxynitrides, this method's mean error, and its root-mean-square error in a change, were: density 1% low and 5% (45 cases); Young's modulus 18% low and 21% (29 cases); index 1% high and 3% (34 cases); dielectric constant κ 3% low and 37% (76 cases); Tauc gap 13% low and 23% (31 cases, and 1 with no value). Over amorphous materials of all sorts, they were 1% high and 2% for 50 bond lengths, and 1% high and 13% for 53 coordination numbers. No formation energy or thermal conductivity was compared. Those cases had ε∞ from VASP's finite field at one k-point, so the index and κ with our DFT code's ε∞ haven't been compared with measurements.", "properties": {"density": {"bar": "met", "least_change_taken_as_resolved": "12%"}, "Young's modulus": {"bar": "missed, with an error in a change of 21% (23% among films), against a bar of 11% and 64% for predicting no change", "least_change_taken_as_resolved": "26%"}, "refractive index": {"bar": "missed, with an error in a change of 4.1% among films, against a bar of 3.5% and 19% for predicting no change", "least_change_taken_as_resolved": "7%"}, "dielectric constant κ": {"bar": "missed, with an error in a change of 37% (45% among films), against a bar of 15% and 90% for predicting no change", "least_change_taken_as_resolved": "57%"}, "mean bond length": {"bar": "missed, with an error in a change of 2.7% among films, against a bar of 2% and 22% for predicting no change", "least_change_taken_as_resolved": "4%"}, "mean coordination number": {"bar": "missed, with an error in a change of 13% (15% among films), against a bar of 10% and 69% for predicting no change", "least_change_taken_as_resolved": "17%"}}}, "atoms_in_the_cell": {"In": 24, "O": 57, "Zn": 21}, "density_g_per_cm3": 6.354, "youngs_modulus_gpa": 99.98, "mean_coordination": 4.844, "mean_bond_length_angstrom": 2.084, "formation_energy_ev_per_atom": -1.653, "static_dielectric_constant": 14.277, "refractive_index": 2.238, "bulk_modulus_gpa": 109.54, "shear_modulus_gpa": 37.088, "electronic_dielectric_constant": 4.577, "hse06_gap_between_levels_at_gamma_ev": 2.032, "failures": [], "structure_from_the_learned_potential": {"cubic_cell_side_angstrom": 10.998, "positions_angstrom": {"In": [[1.268, 3.048, 3.251], [1.839, 10.108, 7.277], [10.797, 5.163, 8.638], [4.058, 7.656, 7.478], [5.988, 5.342, 4.819], [7.402, 2.236, 5.328], [1.52, 0.986, 10.265], [6.833, 1.595, 1.801], [7.905, 9.956, 10.429], [2.792, 9.058, 1.401], [6.718, 1.752, 9.292], [9.126, 6.633, 0.498], [3.708, 0.392, 4.034], [0.536, 6.346, 2.71], [6.056, 4.63, 0.724], [3.667, 4.186, 9.372], [0.221, 8.771, 10.363], [9.974, 1.732, 8.333], [8.806, 3.763, 3.017], [2.476, 5.313, 5.794], [10.863, 7.985, 6.425], [8.343, 10.238, 2.843], [3.575, 5.672, 2.384], [6.967, 8.294, 5.693]], "O": [[6.524, 10.256, 6.17], [3.928, 4.705, 4.352], [4.037, 5.336, 0.369], [9.077, 1.12, 6.35], [6.396, 3.856, 6.594], [0.817, 2.063, 5.13], [10.8, 7.661, 1.186], [10.845, 2.334, 10.355], [10.471, 2.638, 2.3], [7.06, 6.4, 0.261], [0.968, 4.808, 4.457], [7.573, 8.523, 3.708], [2.408, 7.318, 2.649], [1.102, 0.86, 8.203], [3.056, 2.086, 2.929], [7.335, 9.129, 1.277], [2.678, 2.725, 10.606], [10.181, 5.033, 10.616], [5.747, 3.751, 9.658], [1.621, 4.662, 1.839], [5.259, 0.252, 2.561], [7.923, 1.197, 3.567], [8.774, 8.593, 6.84], [8.342, 3.005, 9.021], [8.487, 0.482, 0.963], [3.07, 0.404, 6.059], [5.197, 2.89, 1.544], [5.314, 7.075, 5.963], [10.722, 5.936, 6.734], [3.813, 9.646, 8.041], [2.297, 7.201, 6.494], [8.432, 5.781, 8.219], [2.233, 8.347, 10.575], [10.332, 10.709, 3.255], [9.206, 8.261, 10.037], [6.748, 3.649, 3.759], [9.385, 5.727, 2.513], [2.374, 10.095, 3.113], [9.033, 3.751, 5.14], [7.839, 3.43, 1.105], [5.193, 1.77, 5.093], [7.798, 6.355, 5.148], [1.751, 5.199, 9.552], [6.586, 8.701, 9.144], [3.298, 0.032, 0.113], [4.755, 8.298, 0.9], [0.46, 9.928, 5.716], [0.095, 3.352, 7.593], [3.108, 3.712, 7.194], [10.766, 7.697, 4.231], [5.671, 5.979, 2.7], [5.026, 1.311, 8.171], [4.412, 6.402, 9.044], [0.361, 10.638, 0.316], [8.412, 0.282, 8.872], [0.583, 8.763, 8.276], [6.064, 0.302, 10.662]], "Zn": [[9.234, 3.295, 10.816], [2.847, 6.625, 10.362], [8.952, 7.139, 3.796], [6.415, 7.59, 2.03], [10.359, 0.841, 1.51], [1.068, 3.995, 0.073], [10.84, 3.732, 5.717], [4.878, 10.945, 6.739], [0.722, 9.39, 3.791], [5.633, 7.454, 10.263], [4.806, 3.017, 3.549], [10.488, 0.605, 5.033], [8.839, 5.348, 6.347], [8.239, 10.485, 7.091], [4.465, 10.729, 9.548], [8.114, 7.662, 8.49], [7.059, 4.485, 8.373], [3.711, 1.753, 1.045], [5.496, 10.035, 1.162], [1.847, 2.14, 6.839], [4.757, 2.756, 6.741]]}}, "structure_relaxed_by_dft": {"cubic_cell_side_angstrom": 10.962, "positions_angstrom": {"In": [[1.275, 3.046, 3.24], [1.832, 10.065, 7.239], [10.76, 5.152, 8.614], [4.031, 7.635, 7.459], [5.954, 5.323, 4.813], [7.373, 2.22, 5.319], [1.523, 0.978, 10.224], [6.811, 1.577, 1.773], [7.883, 9.926, 10.392], [2.769, 9.04, 1.391], [6.702, 1.754, 9.253], [9.084, 6.618, 0.497], [3.714, 0.384, 4.023], [0.528, 6.323, 2.702], [6.036, 4.611, 0.735], [3.66, 4.178, 9.33], [0.222, 8.735, 10.32], [9.946, 1.723, 8.307], [8.773, 3.736, 3.014], [2.442, 5.321, 5.78], [10.829, 7.95, 6.389], [8.302, 10.204, 2.845], [3.563, 5.658, 2.38], [6.919, 8.269, 5.675]], "O": [[6.512, 10.235, 6.138], [3.894, 4.684, 4.345], [4.019, 5.31, 0.368], [9.048, 1.13, 6.326], [6.378, 3.854, 6.588], [0.833, 2.058, 5.104], [10.778, 7.629, 1.169], [10.814, 2.315, 10.327], [10.445, 2.637, 2.286], [7.031, 6.366, 0.235], [0.954, 4.806, 4.429], [7.515, 8.491, 3.693], [2.399, 7.304, 2.653], [1.095, 0.845, 8.173], [3.045, 2.063, 2.912], [7.34, 9.074, 1.26], [2.675, 2.714, 10.549], [10.148, 5.019, 10.589], [5.731, 3.73, 9.642], [1.623, 4.65, 1.828], [5.304, 0.201, 2.607], [7.921, 1.218, 3.546], [8.744, 8.56, 6.796], [8.325, 3.003, 8.985], [8.471, 0.475, 0.95], [3.059, 0.393, 6.034], [5.178, 2.871, 1.544], [5.243, 7.067, 5.902], [10.7, 5.9, 6.702], [3.798, 9.618, 8.027], [2.266, 7.228, 6.452], [8.42, 5.768, 8.207], [2.238, 8.331, 10.519], [10.292, 10.66, 3.238], [9.169, 8.236, 9.998], [6.72, 3.64, 3.758], [9.339, 5.703, 2.498], [2.377, 10.066, 3.107], [8.999, 3.735, 5.131], [7.809, 3.41, 1.105], [5.184, 1.757, 5.091], [7.754, 6.337, 5.153], [1.747, 5.19, 9.511], [6.546, 8.69, 9.098], [3.297, 0.027, 0.132], [4.735, 8.257, 0.903], [0.442, 9.902, 5.691], [0.105, 3.34, 7.579], [3.088, 3.716, 7.17], [10.721, 7.664, 4.215], [5.659, 5.943, 2.692], [5.003, 1.312, 8.153], [4.411, 6.354, 8.995], [0.394, 10.587, 0.331], [8.389, 0.282, 8.84], [0.554, 8.742, 8.242], [6.05, 0.321, 10.646]], "Zn": [[9.207, 3.28, 10.795], [2.838, 6.602, 10.346], [8.903, 7.106, 3.79], [6.391, 7.564, 2.036], [10.339, 0.837, 1.5], [1.059, 3.986, 0.069], [10.807, 3.718, 5.702], [4.866, 10.906, 6.725], [0.725, 9.355, 3.776], [5.615, 7.422, 10.223], [4.789, 3.004, 3.541], [10.455, 0.611, 5.0], [8.802, 5.314, 6.335], [8.24, 10.445, 7.057], [4.456, 10.691, 9.525], [8.084, 7.647, 8.451], [7.034, 4.489, 8.371], [3.69, 1.767, 1.027], [5.478, 9.991, 1.158], [1.844, 2.131, 6.819], [4.732, 2.759, 6.718]]}}, "run_times": ["melt and quench on the learned potential PET-MAD-S 1.6, 6 runs (100 to 102 atoms): 5,627 to 13,929 s each on 4 vCPUs (AMD EPYC, Intel Xeon).", "r²SCAN response to a field in our DFT code, 4 runs (100 to 102 atoms): 29 to 33 s each on one H100."]}